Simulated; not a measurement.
{"formula": "Bi3W2SbO12", "space_group": "P1", "property": "refractive index and optical absorption", "method": {"name": "r²SCAN by independent particles, moved to HSE06's gap, without excitons, local fields, phonons or spin–orbit coupling", "program": "dft", "known_error": "In our tests on 54 crystals with direct gaps over 1.2 eV, it missed the refractive index measured below the gap by 3% on average, while Abbe numbers were about a quarter too high, and absorption near the edge was often only half the measured."}, "notes": ["If p, d or f levels of Bi, W and Sb form a band edge, spin–orbit coupling mixes them, which can brighten a weak or forbidden transition, though not one that parity forbids, and can shrink the spread between polarisations.", "The onsets share the error of HSE06's gap. In our tests on 25 oxides of early transition metals to which it gave 2 to 4 eV, HSE06 missed the measured gap, mostly an edge of absorption, by 0.4 eV on average, and was usually too wide.", "Coordinates of k are in the reciprocal axes of the conventional cell."], "caution": "Some of these results are doubtful; see the notes after them.", "values": {"refractive_index_at_long_wavelengths": 2.34, "electronic_permittivity": 5.47, "refractive_index_at_589_nm": 2.43, "refractive_index_at_589_nm_by_polarisation": {"at 15° from b": 2.39, "at 20° from a": 2.44, "at 20° from c": 2.47}, "birefringence_at_long_wavelengths": 0.063, "birefringence_at_589_nm": 0.08, "abbe_number": 20, "onset_of_direct_absorption_at_1_per_μm_eV": 3.66, "onset_above_band_gap_eV": 0.86, "onset_of_direct_absorption_at_10_per_μm_eV": 4.01, "direct_absorption_at_589_nm_per_μm": 0, "efficiency_of_an_ideal_solar_cell_0.5_μm_thick_by_direct_absorption_percent": 1.2}, "structure": {"cell": {"a": 5.466, "b": 5.514, "c": 8.752, "alpha": 108.64, "beta": 89.99, "gamma": 90.58}, "sites": [["Bi", "1a", 0, 0, 0], ["Bi", "1a", 0.0536, 0.3608, 0.6887], ["Bi", "1a", 0.5027, 0.8547, 0.6869], ["W", "1a", 0.0215, 0.7261, 0.3414], ["W", "1a", 0.5266, 0.2282, 0.34], ["Sb", "1a", 0.5604, 0.4882, 0.9894], ["O", "1a", 0.1015, 0.9047, 0.556], ["O", "1a", 0.2456, 0.7313, 0.8326], ["O", "1a", 0.2402, 0.4771, 0.3058], ["O", "1a", 0.2977, 0.9818, 0.3031], ["O", "1a", 0.3091, 0.2354, 0.839], ["O", "1a", 0.4478, 0.402, 0.5556], ["O", "1a", 0.5907, 0.2005, 0.1239], ["O", "1a", 0.7489, 0.7153, 0.8455], ["O", "1a", 0.789, 0.0612, 0.3757], ["O", "1a", 0.753, 0.5637, 0.3808], ["O", "1a", 0.7968, 0.2287, 0.8515], ["O", "1a", 0.9534, 0.6885, 0.1253]], "relaxed_in": "r²SCAN", "starting_structure": "a calculated one from the Materials Project"}, "ground_state": {"method": "r²SCAN", "program": "dft", "energy_above_hull_meV_per_atom": 8, "magnetic_order": "none"}, "notes_on_the_results": {"notes": ["Every transition is moved up by 0.74 eV, which makes the least direct gap 3.06 eV, as in HSE06. The band gap in HSE06 is 2.80 eV, and without phonons nothing is absorbed between the two.", "The transition across r²SCAN's least direct gap, at a point near k = (0.13, 0.02, −0.39), is forbidden or nearly so: its Kane energy 2|p|²/m is under 0.01 eV. The first transition at that point whose mean Kane energy is 1 eV or more lies 2.32 eV higher.", "Direct absorption that is under 1 per μm, but can still matter in a thick piece, begins at the least direct gap of 3.06 eV.", "Some polarisation reaches 1 per μm at 3.60 eV, and at 3.87 eV all of them do, a spread of 0.27 eV. The first polarisation lies at 34° from c and the last at 25° from b, 52° apart. In between, the strongest absorption falls back to 1.9 per μm, at 3.76 eV.", "Up to 10 eV, the mean ε₂, smoothed, has a peak of 11 at 6.2 eV.", "Sunlight (AM1.5G) offers 3.1 mA/cm² above the band gap of 2.80 eV, of which a film 500 nm thick on a mirror, with no reflection at its front, absorbs 0.6 by direct transitions. With only the radiative loss of a perfect absorber with that gap, a film's efficiency would be 1.2%.", "Spin–orbit coupling, which is left out, narrows the least direct gap by 0.08 eV, and may move the onsets by as much.", "The remaining notes are on the crystal's structure and ground state.", "Without spin–orbit coupling, a wide gap in r²SCAN of an oxide of Bi is typically within about 10% of the measured edge of absorption."]}, "run_times": {"this_property": ["HSE06 single point with band energies (18 atoms, 36 k-points, bands at 7 k-points): 62 s on 16 vCPUs (AMD EPYC).", "r²SCAN single point with independent-particle optics, 2 runs (18 atoms, 72 k-points): 19 s (1 k-point for the optics, 36 empty bands) and 3.6 min (64 empty bands) on 16 vCPUs (AMD EPYC).", "Together these used 80 vCPU-minutes."]}}